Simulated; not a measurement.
{"formula": "Ba2SrIrO6", "space_group": "Fm-3m", "property": "effective masses", "method": {"name": "r²SCAN without spin–orbit coupling or phonons, as the bare bands' conductivity masses, averaged over each edge's carriers at 300 K", "program": "The DFT code and BoltzTraP2 26.3.1", "known_error": "We have no test on magnets, whose masses depend strongly on the functional."}, "notes": ["The distance to the next band is the least at one k-point, among the states within 0.1 eV of the edge.", "The masses are averaged over magnetic domains.", "Spin–orbit coupling on its heavy atoms can change the masses markedly.", "The moments are held in their order, which a real crystal may have lost at 300 K. Another order, even of nearly the same energy, can halve or double a heavy mass.", "The remaining notes are on the crystal's structure and ground state.", "A real form can lie above another if it is made at high pressure or temperature. DFT can also misrank two forms, as r²SCAN puts rutile above anatase, and hcp Co above bcc.", "The magnetic orders were compared without spin–orbit coupling, which is strong on Ir, and can change which is lowest.", "r²SCAN can choose the wrong magnetic order, or give one to a crystal that really has none."], "caution": "Some of these results are doubtful; see the notes after them.", "values": {"electron_mass_mₑ": 1.1, "electron_density_of_states_mass_mₑ": 1.3, "effective_density_of_conduction_states_at_300_K_per_cm3": 3.8e+19, "distance_to_the_next_conduction_band_of_its_spin_eV": 0.46, "hole_mass_mₑ": 2.7, "hole_density_of_states_mass_mₑ": 3.4, "effective_density_of_valence_states_at_300_K_per_cm3": 1.5e+20, "distance_to_the_next_valence_band_of_its_spin_eV": 0.23}, "structure": {"cell": {"a": 8.567}, "sites": [["Ba", "8c", 0.25, 0.25, 0.25], ["Sr", "4a", 0, 0, 0], ["Ir", "4b", 0.5, 0.5, 0.5], ["O", "24e", 0.2758, 0, 0]], "relaxed_in": "r²SCAN", "starting_structure": "a measured one from the Crystallography Open Database"}, "ground_state": {"method": "r²SCAN", "program": "dft", "energy_above_hull_meV_per_atom": 10, "magnetic_order": "antiferromagnetic", "kind_of_order_is_decided_in_this_method": false}, "notes_on_the_results": {"notes": ["The gap of these bands, 0.61 eV, is well under HSE06's, 1.78, so their edges may be other states than the real ones, or have other shapes.", "The magnetic cell is twice as large as the crystal's primitive cell. That folds the bands, so the next band can be the same one, brought from another wavevector.", "The remaining notes are on the crystal's structure and ground state.", "The crystal's relaxation began in space group R-3m with 10 atoms in the primitive cell, and ended within 0.03 Å of the higher symmetry of space group Fm-3m.", "The crystal lies 10 meV per atom above another structure of this formula, one from our own calculations in space group C2/m.", "The magnetic order is undecided, since the states that were compared may fill their orbitals differently.", "Without a U, the gap in r²SCAN of a compound with moments on an open d shell can be several times too narrow."]}, "run_times": {"this_property": ["r²SCAN single point with band energies, 5 runs (20 atoms, 108 k-points, spin-polarised): from 34 s (bands at 63 k-points) to 99 s (bands at 320 k-points) on 16 vCPUs, summing to 5.5 min.", "BoltzTraP2, band interpolation and Boltzmann transport (20 atoms, 12 bands, 575 irreducible k-points): 6 s on 4 vCPUs (Intel Xeon).", "Together these used 88 vCPU-minutes."]}}